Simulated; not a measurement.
{"formula": "Y3NiAu", "space_group": "C2/m", "property": "Mössbauer parameters", "of": {"nucleus": "197Au"}, "method": {"name": "r²SCAN", "program": "dft", "known_error": "Those of linear gold(I) were 11 to 38% too small, and those of square-planar gold(III) up to 1.9 mm/s off, most of all where the measured one is near zero. These runs use the DFT code's usual PAW data, as the ground state did."}, "notes": ["The hyperfine field rests on the calculated magnetic order, leaves out its orbital and dipolar parts, which can be as large, and isn't given as a value. It has hardly been tested at this nucleus, and may be several times off.", "Spin–orbit coupling is left out, which can move the gradients at and beside Au. In our tests it moved some heavy elements' by next to nothing, and Bi's in Bi₂Se₃ by over half.", "The gradients are those of the magnetic state, whose order, uneven filling of the orbitals or slight distortion can give a site a gradient or an asymmetry that the structure's symmetry forbids.", "The line was fitted to shifts from −1.47 to +2.45 mm/s, so one outside that range may be further off."], "caution": "The crystal's structure or ground state is in some doubt; see the notes after the results.", "structure": {"cell": {"a": 10.052, "b": 6.466, "c": 8.316, "beta": 116.01}, "sites": [["Y", "4i", 0.0243, 0, 0.2265], ["Y", "4i", 0.2892, 0, 0.6709], ["Y", "4i", 0.3225, 0, 0.1382], ["Ni", "4g", 0, 0.3111, 0], ["Au", "4h", 0, 0.2786, 0.5]], "relaxed_in": "r²SCAN", "starting_structure": "a calculated one from the Alexandria database"}, "values": {"sites": {"Au": {"isomer_shift_mm_per_s": null, "quadrupole_splitting_mm_per_s": -1.1, "Vzz_1e21_V_per_m2": -9.89, "asymmetry": 0.53, "Vzz_axis": "at 90° to its shortest bond (to Au)", "contact_hyperfine_field_T": null}}}, "ground_state": {"method": "r²SCAN", "program": "dft", "energy_above_hull_meV_per_atom": 114, "magnetic_order": "ferromagnetic", "kind_of_order_is_decided_in_this_method": false}, "notes_on_the_results": {"notes": ["The parameters are for atoms at rest. Velocities are for the γ ray of 77.3 keV. The splitting has the sign of eQVzz, for the ground level's tabulated quadrupole moment Q of +547 mb (Stone, IAEA, INDC(NDS)-0833, 2021).", "At Au the isomer shift comes out as +6.23 mm/s.", "At Au the calculation gives a contact hyperfine field of +0.2 T, counted as positive along the crystal's net spin moment.", "By Löwdin's projections in the DFT code, Au's d orbitals hold 9.60 electrons, and dxy + dx²−y² − (dxz + dyz)/2 − dz² is 0.00, with z along the axis of Vzz. These counts move charge from anions to cations, so they compare only between sites with like neighbours, and to about 0.03 electron. A positive imbalance makes Vzz more positive, but uneven p orbitals, which aren't counted, often outweigh it.", "The isomer shift is against a source in Pt, from the density at the nucleus by a straight line that is fitted to the measured shifts of 12 sites. It misses those by nearly a fifth of their range, so the shift isn't given as a value.", "The remaining notes are on the crystal's structure and ground state.", "The magnetic order is undecided, since a rougher run with opposed spins, which are slight within the atomic spheres, ended near or below parallel spins and wasn't followed up. DFT often gives a metal weak moments that the real one lacks, so this one's may not be real."]}, "run_times": {"this_property": ["r²SCAN single point with electric field gradients (10 atoms, 1,764 k-points, spin-polarised): 11 min on 16 vCPUs (Intel Xeon).", "r²SCAN single point with electric field gradients on a coarser k-mesh as a check (10 atoms, 847 k-points, spin-polarised): 88 s on 16 vCPUs (Intel Xeon).", "r²SCAN single point (10 atoms, 405 k-points, spin-polarised): 65 s on 16 vCPUs (AMD EPYC).", "Together these used 3.7 vCPU-hours."]}}